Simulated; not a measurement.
{"formula": "Cr4N", "space_group": "I4_1md", "property": "orbital make-up of the electronic states", "method": {"name": "r²SCAN, with Löwdin's projections of the states", "program": "our DFT code", "known_error": "In our tests on 61 crystals, our DFT code and VASP agreed within 0.05 eV on a centre and 1 point on a share nine times in ten, but another choice of orbitals often changes a share by 10 to 60% of itself, and typically moves a centre by 0.1 eV, or by 0.3 for an early metal's d and 0.7 for a metal's p."}, "notes": ["Our DFT code projects the states on free atoms' orbitals, made orthogonal by Löwdin's method, and our own script averages over energy, so counts and shares are approximate.", "A shell's centre is the mean energy of the middle 80% of its filled states, over all its element's atoms, and its marks are the means around their 10% and 90% points. Its count includes its share of the bonds, so a formally empty shell has one too.", "What a shell has below the lowest energy that is counted, as in the 2s bands of N, O and F, is left out, so its count can be short.", "Energies are from the Fermi level, and states are counted down to −12 eV. A shell may have gaps between its marks, so its centre is a mean and needn't be a level. Weight in a distant band can pull a mark far out, and the centre too.", "Densities of states are of both spins, and are converged to about 5%, except beside narrow peaks and in dips. Those at the Fermi level are averaged over about 0.1 eV, so beside a steep edge they take in its tail.", "The rest of the states lies in shells that aren't named, such as most elements' outer s, or in no orbital, as between the atoms. Most metals' empty p shells aren't projected on, so their neighbours' counts and shares take in part of that weight.", "The remaining notes are on the crystal's structure and ground state.", "r²SCAN can give a metal moments that are too large, or that the real one lacks, and can choose the wrong order.", "r²SCAN's large moments on Cr made several metals' volumes over 5% too large in our tests.", "r²SCAN puts the magnetic metals Cr, Fe and Co too low in energy beside many of their compounds, so this crystal's energy above the hull may be too high."], "values": {"filled_shells": {"Cr 3d": {"electrons_per_atom": 4.9, "centre_eV": -2.18, "lower_mark_eV": -4.7, "upper_mark_eV": -0.8}, "N 2p": {"electrons_per_atom": 4.2, "centre_eV": -6.19, "lower_mark_eV": -7.3, "upper_mark_eV": -2.7}}, "states_at_the_fermi_level_per_eV_per_atom": 0.45, "mean_states_per_eV_per_atom_in_ranges_from_the_fermi_level": {"−1.5 to 0 eV": 0.84, "−0.3 to 0 eV": 0.45, "0 to 0.3 eV": 0.4, "0 to 1.5 eV": 0.77}, "shares_at_the_fermi_level_percent": {"Cr 3d": 82, "N 2p": 3, "the rest": 15}, "states_at_the_fermi_level_per_eV_per_atom_of_its_element": {"Cr 3d": 0.46, "N 2p": 0.067}}, "structure": {"cell": {"a": 6.504, "c": 5.725}, "sites": [["Cr", "8b", 0, 0.2047, 0], ["Cr", "8b", 0, 0.2219, 0.5002], ["N", "4a", 0, 0, 0.7519]], "relaxed_in": "r²SCAN", "starting_structure": "a calculated one from the Alexandria database"}, "ground_state": {"method": "r²SCAN", "program": "our DFT code", "energy_above_hull_meV_per_atom": 171, "magnetic_order": "antiferromagnetic"}, "notes_on_the_results": {"notes": ["Within 1.5 eV of the Fermi level the density of states, per eV and atom and averaged over about 0.1 eV, is highest (1.43) at the lower end of that range. Within 1.5 eV of the Fermi level it is lowest (0.40) at +0.15 eV.", "The remaining notes are on the crystal's structure and ground state.", "The crystal's relaxation began in space group Fdd2 with 10 atoms in the primitive cell, and ended within 0.03 Å of the higher symmetry of space group I4_1md."]}, "run_times": {"this_property": ["Our DFT code, r²SCAN single point with density of states (10 atoms, 8×8×8 k-mesh, 15×15×15 k-mesh for the density of states, spin-polarised): 2.1 min on 16 vCPUs (AMD EPYC)."]}}